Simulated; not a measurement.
{"formula": "InSb", "space_group": "F-43m", "property": "relaxed structure and ground state", "method": {"name": "r²SCANh", "program": "dft", "in_general": "The crystal is relaxed with density functional theory in a plane-wave PAW code, using r²SCANh, a hybrid of r²SCAN with a tenth of exact exchange, with spin. DFT starts from a learned potential's guess (PET-MAD or PET-OMat) where that lies near the starting structure, and from the starting structure too where the guess goes far. A few collinear magnetic orders are tried wherever a moment survives, and the relaxation keeps the starting symmetry unless such an order lowers it. All this is at 0 K, for perfectly ordered crystals, without zero-point energy, spin–orbit coupling, a Hubbard U or long-range dispersion forces. Here r²SCAN relaxes each crystal first and searches its magnetic orders. r²SCANh then relaxes it again on a coarser k-mesh, and its energy is corrected to the usual mesh by the change that r²SCAN shows between the two. That leaves an error of about 2 meV per atom in an insulator, and up to 20 in a metal. Where both functionals give a crystal no moments and a gap of over 0.15 eV, and r²SCAN shows that the coarser mesh displaces its structure, that is corrected in the same way."}, "values": {"volume_Å3_per_atom": 34.86, "density_g_per_cm3": 5.64, "formation_energy_eV_per_atom": -0.286, "band_gap_eV": 0.47, "least_direct_gap_eV": 0.47, "magnetic_order": "none"}, "structure": {"cell": {"a": 6.533}, "sites": [["In", "4a", 0, 0, 0], ["Sb", "4c", 0.25, 0.25, 0.25]], "relaxed_in": "r²SCANh", "starting_structure": "a measured one from the Crystallography Open Database", "before_relaxation": {"space_group": "F-43m", "cell": {"a": 6.487}, "sites": [["In", "4a", 0, 0, 0], ["Sb", "4c", 0.25, 0.25, 0.25]]}}, "measured": ["Measured at an unlisted temperature: a = 6.478 Å (Wyckoff, Crystal Structures, volume 1, 1963; COD 9008853). The relaxed volume is 2.6% larger.", "The calculation began from the structure of COD 1538815 (Kolm et al., Physical Review 108, 965, 1957)."], "notes_on_the_results": {"notes": ["Relaxed InSb: space group F-43m, 2 atoms in the primitive cell, 34.86 Å³ per atom, 5.64 g/cm³", "Neighbours: In has 4 Sb at 2.83 Å [tetrahedron]. Sb has 4 In at 2.83 Å [tetrahedron].", "Formation energy: −0.286 eV per atom, from tetragonal In (space group I4/mmm) and rhombohedral Sb (space group R-3m).", "Magnetism: no moments.", "r²SCAN had relaxed the crystal to 35.23 Å³ per atom.", "Band gap (r²SCANh): 0.47 eV, direct, at Γ. On this structure r²SCAN's gap is 0.09 eV, and direct."]}, "run_times": {"this_calculation": ["r²SCAN single point, 5 runs (2 atoms): from 2 s (9×9×9 k-mesh, light settings) to 4 s (15×15×15 k-mesh) on 4 vCPUs (Intel Xeon), summing to 15 s.", "r²SCAN relaxation, 3 runs (2 atoms): from 6 s (11×11×11 k-mesh, 2 steps) to 13 s (11×11×11 k-mesh, 4 steps) on 4 vCPUs (Intel Xeon), summing to 28 s.", "r²SCANh relaxation (2 atoms, 9×9×9 k-mesh, 4 steps): 1.7 min on 16 vCPUs (Intel Xeon).", "r²SCAN single point with band energies, 3 runs (2 atoms, 9×9×9 k-mesh): from 2 s (bands at 2 k-points) to 4 s (bands at 108 k-points) on 4 vCPUs (Intel Xeon), summing to 9 s.", "r²SCANh single point (2 atoms, 6×6×6 k-mesh): 5 s on 16 vCPUs (Intel Xeon).", "r²SCANh single point with band energies (2 atoms, 6×6×6 k-mesh, bands at 2 k-points): 8 s on 16 vCPUs (Intel Xeon).", "Together these used 34 vCPU-minutes."]}}